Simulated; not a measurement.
{"formula": "CoNi7Si8", "space_group": "P-1", "property": "lattice thermal conductivity", "of": {"temperature_K": 300}, "method": {"name": "the phonons' Boltzmann equation with three-phonon, four-phonon and isotope scattering but none by electrons, and wave-like tunnelling between branches, on forces from r²SCAN", "program": "The DFT code, phono3py 4.13 and FourPhonon 1.3, with our own scripts for the force constants", "known_error": "In our test on six metals, against the lattice's part in published calculations that have the electrons' scattering, three came within 15% and three were about 2 to 4 times too high, and four carbides and nitrides that we checked for their high values were 4 to 9 times too high."}, "notes": ["The conductivity is the ordered model's. Scattering by disorder is left out, so the disordered alloy's may be several times lower, above all where it mixes unlike masses.", "The conductivity is a mean over directions, for the perfect lattice as it is at 0 K, whether or not that survives to this temperature.", "The force constants were fitted to the forces in 142 randomly displaced supercells, without the long-range forces of Born charges, which need a gap.", "In r²SCAN the crystal has no gap, or one of under 0.1 eV. Heat that electrons carry, which is most of a good metal's, is left out, and so is their scattering of phonons. In our test, InAs, InSb and black phosphorus, whose calculated gaps are under 0.1 eV, came within 13% of their measured conductivities. Cu, TiC and θ-TaN came within 15% of the lattice's part in published calculations that have that scattering, but W was 4 times as high. Al was about 2 to 3.5 times as high as published even without it. TiN, HfN, TaC and NbC, which were checked for their high values, were 4 to 9 times as high as published lattice parts.", "The strongest bonds set the cubic forces' share, which says little of a loosely held atom.", "The carriers' medians are weighted by the heat that each mode carries, and that of the free path needn't be the product of the other two. These medians follow whichever modes still carry the heat, so more scattering can raise them.", "Branches are counted from the lowest at each wavevector.", "The phonons' mesh has 125 wavevectors, and a listed mode's share of the heat is that of all its equivalent wavevectors together. The modes nearest Γ also stand for the longer waves that the mesh misses, so their shares, and those of the lowest frequencies, depend on the mesh.", "Tunnelling between branches is in the conductivity, and is left out of the shares of the heat and of the medians.", "The grains' walls are taken to scatter every phonon. The values by axis within one grain have the bulk crystal's tunnelling.", "This cell is nearly made up of copies of a smaller one, whose branches it folds together, so tunnelling's share isn't settled. In our test, on structures that a learned potential relaxed and with its forces, practically pure MgO, Si and AlN in cells of 16 to 64 atoms got 11 to 25% less conductivity than in their own cells, and up to 22% of it counted as tunnelling, against under 1%.", "An element's sites are numbered in the order in which the structure lists them.", "The heat capacity and the diffusivity too are the vibrations' alone.", "The supercells' electrons are smeared by 0.2 eV, which weakens any anomaly that comes from the Fermi surface.", "Wavevectors q are in the reciprocal axes of the conventional cell.", "The remaining notes are on the crystal's structure and ground state.", "r²SCAN puts the magnetic metals Cr, Fe and Co too low in energy beside many of their compounds, so one that has been made can seem unstable, most of all where that element is among its competing phases."], "structure": {"cell": {"a": 7.584, "b": 7.594, "c": 8.358, "alpha": 114.41, "beta": 114.36, "gamma": 95.2}, "sites": [["Co", "2i", 0.0947, 0.2865, 0.374], ["Ni", "2i", 0.0367, 0.3459, 0.8735], ["Ni", "2i", 0.1533, 0.9639, 0.1242], ["Ni", "2i", 0.2126, 0.9029, 0.6225], ["Ni", "2i", 0.2856, 0.5969, 0.3752], ["Ni", "2i", 0.3476, 0.5366, 0.8774], ["Ni", "2i", 0.4047, 0.2145, 0.6269], ["Ni", "2i", 0.4658, 0.1552, 0.1263], ["Si", "2i", 0.0152, 0.4361, 0.6228], ["Si", "2i", 0.0686, 0.9912, 0.3747], ["Si", "2i", 0.1823, 0.265, 0.1284], ["Si", "2i", 0.2335, 0.8173, 0.873], ["Si", "2i", 0.262, 0.6828, 0.1252], ["Si", "2i", 0.3176, 0.2359, 0.8755], ["Si", "2i", 0.4259, 0.51, 0.6218], ["Si", "2i", 0.4865, 0.0684, 0.3751]], "relaxed_in": "r²SCAN", "starting_structure": "an ordered model of a disordered alloy, made by putting other elements into a structure from the Materials Project or the Crystallography Open Database and relaxing it with the learned potential PET-OMat"}, "values": {"conductivity_W_per_m_K": 10, "conductivity_by_axis_W_per_m_K": {"a": 10, "b": 10, "c": 9.7}, "principal_conductivities_W_per_m_K": [9.2, 10, 10], "isotopically_pure_conductivity_W_per_m_K": 10, "conductivity_in_100_nm_grains_W_per_m_K": 6.5, "conductivity_by_axis_within_one_100_nm_grain_W_per_m_K": {"a": 6.8, "b": 6.7, "c": 6.3}, "frequency_below_which_heat_is_carried_in_100_nm_grains_cm-1": {"50%": 98, "90%": 174}, "percent_of_heat_by_the_lowest_three_branches_in_100_nm_grains": 58, "lattice_thermal_diffusivity_mm2_per_s": 3.3, "isochoric_heat_capacity_MJ_per_m3_K": 3.02, "heat_carriers": {"median_free_path_nm": 44, "median_speed_km_per_s": 4.1, "median_lifetime_ps": 9.9, "percent_of_heat_capacity_that_carries_half_the_heat": 0.69}, "frequency_below_which_heat_is_carried_cm-1": {"50%": 77, "90%": 151}, "percent_of_heat_by_frequency_cm-1": {"0 to 40": 9, "40 to 60": 17, "60 to 80": 29, "80 to 100": 9, "100 to 120": 11, "120 to 140": 11, "140 to 160": 5, "160 to 180": 3, "180 to 200": 2, "over 200": 4}, "percent_of_heat_by_branch": {"1": 27, "2": 19, "3": 25, "4": 4, "5": 4, "6": 2, "7 to 96": 19}, "modes_that_carry_the_most_heat": [{"branch": 3, "at": "q = (0, 0, 1/5)", "equivalent_wavevectors": 2, "frequency_cm-1": 61, "speed_km_per_s": 5.8, "lifetime_ps": 35, "percent_of_heat": 3.7}, {"branch": 3, "at": "q = (1/5, 0, −1/5)", "equivalent_wavevectors": 2, "frequency_cm-1": 77, "speed_km_per_s": 7.2, "lifetime_ps": 16, "percent_of_heat": 2.8}, {"branch": 3, "at": "q = (0, 1/5, −1/5)", "equivalent_wavevectors": 2, "frequency_cm-1": 77, "speed_km_per_s": 7.3, "lifetime_ps": 15, "percent_of_heat": 2.7}, {"branch": 3, "at": "q = (0, 1/5, 0)", "equivalent_wavevectors": 2, "frequency_cm-1": 77, "speed_km_per_s": 7.2, "lifetime_ps": 15, "percent_of_heat": 2.7}, {"branch": 3, "at": "q = (1/5, 0, 0)", "equivalent_wavevectors": 2, "frequency_cm-1": 77, "speed_km_per_s": 7.2, "lifetime_ps": 15, "percent_of_heat": 2.7}, {"branch": 1, "at": "q = (0, 1/5, −1/5)", "equivalent_wavevectors": 2, "frequency_cm-1": 36, "speed_km_per_s": 4.4, "lifetime_ps": 34, "percent_of_heat": 2.3}, {"branch": 1, "at": "q = (1/5, 0, 0)", "equivalent_wavevectors": 2, "frequency_cm-1": 37, "speed_km_per_s": 4.4, "lifetime_ps": 35, "percent_of_heat": 2.3}, {"branch": 1, "at": "q = (0, 1/5, 0)", "equivalent_wavevectors": 2, "frequency_cm-1": 36, "speed_km_per_s": 4.4, "lifetime_ps": 33, "percent_of_heat": 2.2}], "heat_capacity_weighted_anharmonic_linewidth_percent_of_frequency": 0.99, "cubic_forces_at_classical_thermal_displacements_percent_of_harmonic": 17, "four_phonon_percent_of_heat_carrying_phonons_scattering": 2, "tunnelling_percent_of_conductivity": null}, "ground_state": {"method": "r²SCAN", "program": "dft", "energy_above_hull_meV_per_atom": 2, "magnetic_order": "none"}, "notes_on_the_results": {"notes": ["The direction of the lowest principal value lies 6° from the normal to a and b.", "The conductivity would be 2% higher without four-phonon scattering, and unchanged in the relaxation-time approximation.", "Our own correction for the longest sound waves, which phono3py's mesh samples poorly, gives 18% of the conductivity.", "Tunnelling isn't calculated again for the mean values without four-phonon scattering, with one isotope of each element and in grains, but is held at 0.77 W/(m K).", "By the fitted force constants, the lowest optical mode at Γ is 129 cm⁻¹, with 49% of its kinetic energy on Ni (21% on Ni6 and 14% on Ni2), 28% on Co and 23% on Si; and the lowest mode of the waves that double the cell, at q = (1/2, 0, 1/2), is 81 cm⁻¹, with 56% of its kinetic energy on Ni (16% on Ni5 and 15% on Ni7), 31% on Si and 13% on Co.", "A separate calculation of its harmonic spectrum, by frozen waves, found no imaginary mode at its own wavevectors."]}, "run_times": {"this_property": ["Drawing of randomly displaced supercells: 10 s on 4 vCPUs (AMD EPYC).", "r²SCAN single point, 146 runs: from 43 s (96 atoms, 16 k-points) to 6.7 min (128 atoms, 18 k-points) on 16 vCPUs, summing to 4.8 h.", "phono3py and FourPhonon, phonon Boltzmann transport with three-phonon scattering and randomly sampled four-phonon processes, after a fit of force constants to given forces (32 atoms, 125 three-phonon q-points): 25 min on 32 vCPUs (AMD EPYC).", "Together these used 91 vCPU-hours."]}}